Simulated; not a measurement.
{"formula": "Ba2ZnSbP", "space_group": "P2_1/m", "property": "band gap under pressure", "method": {"name": "r²SCAN+rVV10, from cells of slightly less and more volume with the shape and atoms relaxed, at 0 K", "program": "dft", "known_error": "In our tests of r²SCAN on nine mostly stiff crystals without moments, the gap's dE/d ln V was on average 1.0 eV from the measured one and its dE/dP 7 meV per GPa, though a soft crystal's error per GPa can be many times that."}, "notes": ["The slopes leave out spin–orbit coupling, which can change them.", "The remaining notes are on the crystal's structure and ground state.", "Without spin–orbit coupling, a narrow gap in r²SCAN+rVV10 of a compound of Sb, Te, Hg or Tl can be too wide as well as too narrow."], "structure": {"cell": {"a": 7.73, "b": 4.583, "c": 9.902, "beta": 106.8}, "sites": [["Ba", "2e", 0.1944, 0.25, 0.396], ["Ba", "2e", 0.2333, 0.25, 0.9665], ["Zn", "2e", 0.5196, 0.25, 0.7391], ["Sb", "2e", 0.6732, 0.25, 0.3034], ["P", "2e", 0.8245, 0.25, 0.8259]], "relaxed_in": "r²SCAN+rVV10", "starting_structure": "a calculated one from the Alexandria database"}, "values": {"gap_slope_with_pressure_meV_per_GPa": -41.6, "gap_slope_with_log_volume_eV": 1.36, "least_direct_gap_slope_with_log_volume_eV": 1.97, "hydrostatic_bulk_modulus_GPa": 32.6}, "ground_state": {"method": "r²SCAN+rVV10", "program": "dft", "energy_above_hull_meV_per_atom": 8, "band_gap_eV": 0.63, "band_gap_with_spin_orbit_eV": 0.6, "magnetic_order": "none"}, "notes_on_the_results": {"notes": ["With 2% less and more volume (steps of 0.02 in ln V), and the shape and atoms relaxed, the pressure changes by +0.68 and −0.63 GPa, which is a bulk modulus of 32.6 GPa. Each 1% of volume changes a by 0.50%, b by 0.19% and c by 0.38%, and the angles too.", "The r²SCAN+rVV10 gap changes by −30 meV when squeezed and by +24 meV when stretched, so dE/d ln V is 1.36 eV and dE/dP is −41.6 meV per GPa.", "The least direct gap changes by −40 meV when squeezed and by +38 meV when stretched, so its dE/d ln V is 1.97 eV and its dE/dP is −60.4 meV per GPa."]}, "run_times": {"this_property": ["r²SCAN+rVV10 relaxation in a fixed cell, 9 runs (10 atoms, 120 k-points): from 10 s (3 steps) to 21 s (4 steps) on 16 vCPUs (AMD EPYC), summing to 2.6 min.", "r²SCAN+rVV10 single point with band energies, 3 runs (10 atoms, 72 k-points, bands at 58 k-points): 10 s each on 16 vCPUs (AMD EPYC), summing to 30 s.", "Together these used 50 vCPU-minutes."]}}